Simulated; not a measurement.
{"film": "amorphous InGaZnO₄ of low density (5.24 g/cm³)", "defect": "an oxygen vacancy", "method": "Plane-wave PAW DFT in VASP 6.6.1, with the potentials In_d, Ga_d_GW, Zn, O and H, at 450 eV, in a periodic amorphous cell of about 72 metal atoms, made self-consistent at the one k-point (¼, ¼, ¼). Each run begins with a rough one in PBEsol, which in a charged cell gives a BRMIX warning, as it starts from neutral atoms. Every run is a single point at a structure that r²SCAN relaxed in our DFT code, in a cell that a learned potential had quenched. A defect's structure is a minimum from a search about one site. It needn't be the lowest there, nor its charge the stable one. The cell has one defect for about 100 O, and a uniform background cancels any charge. Its O are matched to the perfect film's by the least movement, which also names any vacant site, and a distance from the defect is from the nearest of that site and its H. r²SCAN and LAK are meta-GGAs, and HSE06 is a screened hybrid. A quadrupole coupling, as NMR sees it, is C_Q = eQV_zz/h, where V_zz is the largest principal value in size of the electric field gradient at the nucleus, with the atoms at rest and no spin. η is that tensor's asymmetry, from 0 to 1, and near 1 the sign of C_Q means little. Q is 2.85783 for ²H, −25.58 for ¹⁷O, 772 for ¹¹⁵In, 107 for ⁷¹Ga and 122 for ⁶⁷Zn, in mb (Pyykkö, Mol. Phys. 116, 1328, 2018), the last good to 8%. The cores are frozen, so their polarisation is left out. The atoms described are any H, any hydroxyl's O, the nearest metal to any H on metal and, where electrons are trapped, the nearby metal or pair of metals whose spheres gain most s electrons in r²SCAN. Beside an H, those must also match the metals that hold the electrons in our DFT code. If that leaves no O or no metal, the most changed one is added, which is that within 4 Å whose 1s level the defect moves most, up or down. In, Ga and Zn count as bonded to O within 2.65, 2.35 and 2.5 Å, and to H within 2.45, 2.2 and 2.25, and H to O within 1.3.", "film's_making": "The film is modelled by 8 cubic, periodic and stoichiometric cells of 168 atoms, with no surface and no hydrogen of their own. A learned potential cooled each from a melt, at 10 K/ps from 1,900 to 700 K, in a swollen box that it then released, which left it less dense, with wider voids. r²SCAN relaxed the cells to zero pressure, though a cube keeps a shear stress of about 1 GPa, and aged them: it put a vacancy (neutral, and +2) or a proton at each O, or a hydride beside each metal atom, relaxed, undid that and relaxed again, and kept any form that was over 0.04 eV lower with no O–O or metal–metal bond. A wider search can still find lower ones. A sputtered or ALD film isn't made so, and its structure may differ.", "known_errors": "Against PySCF's r²SCAN with all electrons in 11 small molecules, the gradients at In, Ga and Zn were on average 10 to 12% too small with the usual potentials, and 2 to 4% with semicore ones, which free the next s and p shells. With either they were about 4% too small at O, and 3% too large at H. In four cells of amorphous InGaZnO₄, semicore potentials raised In's by 10%, Ga's by 9% and Zn's by 4%. No value here is corrected for that. In five defects' cells with the usual potentials, a cutoff of 600 eV or four k-points moved an element's in r²SCAN by under 1% on average. No larger cell was tried, and no second code has repeated a film.", "lab_check": "Against seven measured couplings of Zn, Ga and O in crystalline oxides and hydroxides, r²SCAN's median miss was 20%, which misses our bar of 15%, LAK's 20% and HSE06's 18%. r²SCAN's were 20 to 26% too small at three Ga, 43% at the one Zn, and up to 17% too large at three O. With semicore potentials, which we tried afterwards, its median miss was 18%. We found none at In or H, or in a film.", "series": "Quadrupole couplings: oxygen vacancies in amorphous InGaZnO₄ of low density (5.24 g/cm³)", "cell": {"name": "cell 1, site 128", "atoms_with_no_defect": "In24 Ga24 Zn24 O96", "side_Å": 13.43, "film's_density_g/cm³": 5.24}, "charge": "0", "metals_about_the_vacant_site_in_the_perfect_film": "GaZn2", "atoms_within_4_Å_of_the_defect_or_described_below,_by_their_numbers_in_this_cell,_xyz_in_Å": "the vacant site: 0.00 0.00 0.00; Zn 55: -0.21 0.02 -1.38; Zn 70: 0.43 -1.21 0.91; Ga 46: -0.44 1.36 0.77; O 83: 0.09 -1.80 -1.99; O 152: -1.39 2.33 -0.51; O 98: 1.10 2.29 1.21; O 131: -0.04 -0.96 2.88; O 126: -1.54 1.51 2.25; O 92: -0.20 -3.11 0.71; O 138: -1.00 0.85 -2.92; O 86: 2.29 -1.97 1.10; Zn 50: -1.03 -3.11 -1.15; O 129: 2.04 0.31 -2.81; Ga 27: 1.68 -1.56 -2.79; O 78: 3.59 0.60 0.61; Ga 42: 2.73 1.87 1.98; In 15: 3.62 0.20 -1.44; O 104: -2.78 -2.34 1.41", "nuclei": [{"nucleus": "¹⁷O of atom 83", "is": "the most changed O within 4 Å", "neighbours_(and_how_many_O_each_metal_has)": "Ga at 1.80 Å (4 O), Zn at 1.92 Å (4 O), Zn at 1.94 Å (2 O)", "from_the_defect_Å": 2.68, "in_the_perfect_film": "Ga at 1.79 Å (4 O), Zn at 1.91 Å (4 O), Zn at 1.96 Å (4 O)", "moved_from_there_Å": 0.26, "in_the_perfect_film_in_r²SCAN": {"C_Q_MHz": 4.73, "η": 0.99}, "C_Q_MHz": {"r²SCAN": 5.14, "LAK": 4.77, "HSE06": 5.29}, "η": {"r²SCAN": 0.8, "LAK": 0.8, "HSE06": 0.82}}, {"nucleus": "⁶⁷Zn of atom 55", "is": "a metal with a share of the trapped electrons", "neighbours": "O at 1.92 and 1.94 Å; nearest metal Ga at 2.55 Å", "from_the_defect_Å": 1.4, "in_the_perfect_film": "O at 1.86, 1.87, 1.96 and 2.39 Å; nearest metal Ga at 2.71 Å", "moved_from_there_Å": 0.47, "s_electrons_gained_in_r²SCAN": 0.05, "in_the_perfect_film_in_r²SCAN": {"C_Q_MHz": 41.1, "η": 0.64}, "C_Q_MHz": {"r²SCAN": 43.8, "LAK": 44.6, "HSE06": 44.9}, "η": {"r²SCAN": 0.19, "LAK": 0.2, "HSE06": 0.21}}, {"nucleus": "⁷¹Ga of atom 46", "is": "a metal with a share of the trapped electrons", "neighbours": "O at 1.85, 1.85 and 1.87 Å; nearest metal Zn at 2.55 Å", "from_the_defect_Å": 1.63, "in_the_perfect_film": "O at 1.82, 1.83, 1.83 and 1.85 Å; nearest metal Zn at 3.09 Å", "moved_from_there_Å": 0.2, "s_electrons_gained_in_r²SCAN": 0.05, "in_the_perfect_film_in_r²SCAN": {"C_Q_MHz": 12.2, "η": 0.57}, "C_Q_MHz": {"r²SCAN": 9.9, "LAK": 9.8, "HSE06": 9.9}, "η": {"r²SCAN": 0.34, "LAK": 0.41, "HSE06": 0.38}}], "other_atoms_within_4_Å": {"columns": "the atom (and its neighbours), its distance from the defect in Å, C_Q in MHz in the perfect film in r²SCAN, the same here in r²SCAN, LAK and HSE06, and η here in r²SCAN", "rows": ["Zn 70 (3 O, was 4 O) 1.57 -18.9 -10.5 -11.2 -11.5 0.21", "O 152 (InGa2) 2.76 5.49 5.32 4.95 5.55 0.68", "O 98 (Ga2Zn) 2.81 5.13 5.16 4.75 5.38 0.56", "O 131 (InGaZn) 3.03 5.23 5.13 4.82 5.33 0.09", "O 126 (In2Ga) 3.12 4.71 4.74 4.19 5.05 0.46", "O 92 (GaZn3) 3.20 1.92 -1.86 -1.82 -1.92 0.89", "O 138 (InGaZn) 3.20 4.75 5.26 4.84 5.44 0.58", "O 86 (Ga2Zn) 3.22 3.89 3.61 3.35 3.80 0.38", "Zn 50 (4 O) 3.47 -16.7 -18.2 -18.4 -18.9 0.62", "O 129 (In2Ga, was In2GaZn) 3.48 2.63 3.19 2.95 3.38 0.34", "Ga 27 (4 O) 3.61 22.2 19.6 19.7 20.5 0.98", "O 78 (InGa2Zn) 3.69 3.92 3.85 3.61 4.02 0.59", "Ga 42 (5 O) 3.86 8.4 8.5 8.5 -8.7 0.99", "In 15 (5 O) 3.90 -209 -197 -195 -209 0.55", "O 104 (In2Ga) 3.90 4.24 4.17 3.77 4.41 0.85"]}, "run_times": ["r²SCAN ground state, with core levels and field gradients, in VASP, 2 runs (167 to 168 atoms): 649 to 1,159 s each on 16 vCPUs (AMD EPYC).", "LAK ground state, with core levels and field gradients, in VASP (167 atoms): 999 s on 16 vCPUs (AMD EPYC).", "HSE06 ground state, with core levels and field gradients, in VASP (167 atoms): 6,520 s on 16 vCPUs (Intel Xeon)."]}